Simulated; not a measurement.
{"property": "capture of carriers at a defect's level", "host": "diamond", "formula": "C", "space_group": "Fd-3m", "defect": "a vacancy of C", "symbol": "v_C", "level": "(0/-1)", "method": "Every value is calculated by DFT, and not measured, in our plane-wave PAW DFT code. Each is under its method's name: the screened hybrid HSE06; DD-r²SCAN, which is r²SCAN with a share of 1/ε∞ = 0.173 of unscreened exact exchange; the middle-range hybrid HISS; or plain r²SCAN, whose gap is too narrow. The cell has 216 sites, on r²SCAN's lattice, with a shifted 2×2×2 k-mesh and smooth cutoffs centred on 390 eV (HSE06, DD-r²SCAN, HISS and r²SCAN). Each charge's start came from a search of many sites, shapes and spins in r²SCAN and HSE06, on an earlier build. HSE06 relaxed those starts. To find two states that a downhill path joins, one charge's structure is then given the other charge and relaxed. Each method relaxed both states at those spins, and followed each along the line through the minima, with closed shells kept unpolarised. Lower electronic states were searched for at both minima's structures, and not at the other points. The points take a looser SCF tolerance than the default, which moved a test's energy by under 0.2 meV. Where the carrier leaves its orbital on the defect, the difference of the two curves is extended as a straight line. Levels have Kumagai and Oba's correction (Phys. Rev. B 89, 195205), and count from that method's own band edges. Cross-sections follow Alkauskas, Yan and Van de Walle (Phys. Rev. B 90, 075202), on each method's anharmonic curves. All take HSE06's electron–phonon coupling with the bands within 26 meV of the edge, uncorrected for the cell's charge, and a point charge's Sommerfeld factor at HSE06's harmonic mean mass. That analysis is by our own code. There is no spin–orbit coupling, dispersion term, vibrational entropy or narrowing of the gap by vibrations.", "lab_check": {"result": "This kind missed most of the marks that were set before it was compared with measurements. Only its levels passed. The figures are HSE06's, mostly for Si, Ge and GaN, and no gate oxide or silicon nitride was checked.", "levels": "Passed in HSE06 and DD-r²SCAN, and missed in the other two. 55 of 57 were found, and missed by 0.13 eV on average (10% of the gap), and by up to 0.67. DD-r²SCAN's missed by 0.13, HISS's by 0.18 and r²SCAN's by 0.28. Differences within a host missed by 0.14 eV, which is 90% of their mean size, though those over 0.2 eV had the right sign in 93% of pairs. The only three in oxides (Ga₂O₃ and ZnO) were all about 0.4 eV too shallow (34 to 71% of their depth). HSE06's gaps of GaN and AlN are 8% too narrow, and the other hybrids' 5 to 16% too wide. Oxides' gaps may be further off.", "relaxation_energies": "Missed. 20 were too large by 0.17 eV on average (53% of the measured mean), as an offset and not a factor, and the other hybrids' were larger still. In GaN about 0.07 eV of that comes from how the measured ones are defined. Changes within a host were good to 28%, and those over 0.1 eV had the right sign in 96% of pairs. Ten phonon energies were 37% too low, largely as they leave out the ions beyond the cell.", "light": "Missed. All 16 energies were too low, by 0.45 eV on average (17%; DD-r²SCAN's missed by 12% and HISS's by 11%) and by up to 1.3 in ZnO, though changes over 0.2 eV within a host all had the right sign. Ten widths in GaN were within 11% on average, but their order was unreliable.", "cross_sections": "Missed badly. 30 of 44 got a value. The 16 that release under three times their relaxation energy were off by a median factor of 10, and by up to 10⁵. The other 14 were off by a median factor of about 6,000, and by up to 10¹⁰ or more, nearly all too low, as were all 7 at attractive centres.", "barriers": "Missed. The cross-sections' own had a value for only 11, which missed by 0.02 eV on average, or as much as their size. Of the 16 classical barriers on the curves, 8 were under 0.1 eV, and the rest were 0.12 to 2.3 eV. So a high barrier or a small cross-section here doesn't show that the real capture is slow."}, "known_error": "A random sample, of 69 levels of 25 defects, was repeated in HSE06 in a cell about twice as large, at one k-point. In gaps over 2 eV the levels moved by 0.3% of the gap on average, the relaxation energies by 1.5% of their mean and the barriers by 5% of theirs. In narrower gaps those were 1.3%, 7% and 27%, the last mostly in a few cases. Cross-sections typically moved under twofold, but at worst by over 10⁵ (in Ge). By the later, fuller set of those repeats, about one in nine distances between the minima, and one in seven Huang–Rhys factors, moved by 10% or more. Searching 26 crossings in all coordinates changed their barriers by about 20% of their mean, and lowered 5 by over 0.1 eV. In a small cell, VASP's HSE06 repeated 172 sums of the two relaxation energies to 0.3% of their mean in the wider gaps, and to 0.5% in the narrower. In one more it ended in another electronic state, and was 55% higher. A barrier that rests on an extended curve is rough. Searching 61 defects again, with three times the random moves, found a lower state at 7 of their 183 stable charges (4%).", "definitions": "Q is the mass-weighted distance along the straight line from the higher charge's minimum (x = 0) to the lower's (x = 1). A charge's relaxation energy is its energy at the other's structure above its own minimum. Its phonon energy is from the cell's curvature along Q about that minimum, and its Huang–Rhys factor counts the phonons in its relaxation. A barrier on the curves is the least classical energy at which the two states meet, with the carrier at its band's edge. Tunnelling or a crossing off the line can make a real activation energy far lower, and a repulsive centre's field adds to it. Marcus's is (released − λ)²/4λ, for the mean relaxation energy λ, where the two are within twofold. A capture is inverted if it releases more than the final charge's relaxation energy. Light's energies are vertical ones, between the level and that band's edge. They're given where they lie in the gap and both charges keep the carrier on the defect, and don't show that it glows. A width is at half height, for a Gaussian. It takes one vibration along the line for all those in the cell, and so is narrower than they would give wherever soft and stiff ones both take part. A cross-section is for direct capture by many phonons alone, into one final structure, and is the coefficient over √(3kT/m), with the density-of-states mass. It leaves out capture through excited or hydrogen-like states, other vibrations, Auger capture and light, so a real one can be far larger. The carrier is taken to be in its band, though many oxides trap holes by themselves. A host's atom between the sites, with an empty site beside it, has sometimes just swung aside by about 1 Å, with its bonds whole. A small v is a vacancy.", "notes_with_values_in_HSE06_unless_they_name_another_method": ["Some of these results are doubtful; see the notes after them."], "band_gap_eV": {"HSE06": 5.29, "DD-r²SCAN": 5.59, "HISS": 6.02, "r²SCAN": 4.36}, "level_above_valence_band_eV": {"HSE06": 2.58, "DD-r²SCAN": 2.75, "HISS": 3.04, "r²SCAN": 2.1}, "distance_between_the_minima_u½Å": {"HSE06": 0.38, "DD-r²SCAN": 0.39, "HISS": 0.4, "r²SCAN": 0.36}, "longest_move_of_an_atom_Å": {"HSE06": 0.04, "DD-r²SCAN": 0.05, "HISS": 0.05, "r²SCAN": 0.04}, "states": [{"charge": 0, "net_spin_μB": 0, "structure_in_HSE06": "A 4-fold site of C is empty.", "relaxation_energy_eV": {"HSE06": 0.11, "DD-r²SCAN": 0.13, "HISS": 0.13, "r²SCAN": 0.11}, "phonon_energy_meV": {"HSE06": 82, "DD-r²SCAN": 84, "HISS": 84, "r²SCAN": 83}, "Huang_Rhys_factor": {"HSE06": 1.4, "DD-r²SCAN": 1.5, "HISS": 1.6, "r²SCAN": 1.3}}, {"charge": -1, "net_spin_μB": 1, "structure_in_HSE06": "A 4-fold site of C is empty.", "relaxation_energy_eV": {"HSE06": 0.1, "DD-r²SCAN": 0.12, "HISS": 0.12, "r²SCAN": 0.1}, "phonon_energy_meV": {"HSE06": 78, "DD-r²SCAN": 80, "HISS": 81, "r²SCAN": 79}, "Huang_Rhys_factor": {"HSE06": 1.3, "DD-r²SCAN": 1.4, "HISS": 1.5, "r²SCAN": 1.2}}], "electron_capture": {"reaction": "v_C(0) + e⁻ → v_C(-1)", "centre": "neutral", "energy_released_eV": {"HSE06": 2.71, "DD-r²SCAN": 2.84, "HISS": 2.98, "r²SCAN": 2.26}, "barrier_rests_on_an_extended_curve_in": "HSE06", "barrier_on_the_curves_eV": {"HSE06": "over 2.5", "DD-r²SCAN": "over 2.5", "HISS": "over 2.5", "r²SCAN": "over 2.5"}, "Marcus's_barrier_eV": {"HSE06": "over 2.5", "DD-r²SCAN": "over 2.5", "HISS": "over 2.5", "r²SCAN": "over 2.5"}, "emitted_light_eV": {"HSE06": 2.61, "DD-r²SCAN": 2.72, "HISS": 2.86, "r²SCAN": 2.16}, "its_width_at_0_K_eV": {"HSE06": 0.21, "DD-r²SCAN": 0.22, "HISS": 0.23, "r²SCAN": 0.2}, "absorbed_light_that_frees_the_carrier_eV": {"HSE06": 2.83, "DD-r²SCAN": 2.97, "HISS": 3.12, "r²SCAN": 2.37}, "no_cross_section": "No usable electron–phonon coupling was obtained."}, "hole_capture": {"reaction": "v_C(-1) + h⁺ → v_C(0)", "centre": "attractive", "energy_released_eV": {"HSE06": 2.58, "DD-r²SCAN": 2.75, "HISS": 3.04, "r²SCAN": 2.1}, "barrier_rests_on_an_extended_curve_in": "HSE06, DD-r²SCAN and r²SCAN", "barrier_on_the_curves_eV": {"HSE06": "over 2.5", "DD-r²SCAN": "over 2.5", "HISS": "over 2.5", "r²SCAN": "over 2.5"}, "Marcus's_barrier_eV": {"HSE06": "over 2.5", "DD-r²SCAN": "over 2.5", "HISS": "over 2.5", "r²SCAN": "over 2.5"}, "emitted_light_eV": {"HSE06": 2.47, "DD-r²SCAN": 2.62, "HISS": 2.9, "r²SCAN": 1.99}, "its_width_at_0_K_eV": {"HSE06": 0.24, "DD-r²SCAN": 0.25, "HISS": 0.25, "r²SCAN": 0.23}, "absorbed_light_that_frees_the_carrier_eV": {"HSE06": 2.69, "DD-r²SCAN": 2.86, "HISS": 3.16, "r²SCAN": 2.19}, "doubts_on_the_cross_section": "In HSE06 the capture releases over three times its relaxation energy, where one vibration gives far too little, and other routes usually take over. An attractive centre often captures much faster through its hydrogen-like states.", "direct_multiphonon_cross_section_at_300_K_cm²": {"HSE06": "under 1e-24", "DD-r²SCAN": "under 1e-24", "HISS": "under 1e-24", "r²SCAN": "under 1e-24"}, "in_HSE06": {"coupling_eV_per_u½Å": 0.048, "coupling_taken_at": "v_C(-1)", "Sommerfeld_factor_at_300_K": 16.0}}, "agreement_between_methods": {"the_level_lies": {"in the gap's lower half": "HSE06, DD-r²SCAN and r²SCAN", "in the gap's upper half": "HISS"}, "the_lower_barrier_on_the_curves_is": {"neither, within 0.05 eV or both too high": "HSE06, DD-r²SCAN, HISS and r²SCAN"}, "the_electron's_capture_is": {"inverted": "HSE06, DD-r²SCAN, HISS and r²SCAN"}, "the_hole's_capture_is": {"inverted": "HSE06, DD-r²SCAN, HISS and r²SCAN"}, "range_of_λ_among_the_hybrids_as_percent_of_its_mean": 16}, "atoms_in_HSE06": {"bonds_and_near_distances_that_change_most_Å_from_0_to_-1": ["C2–C3 2.751 → 2.664", "C4–C3 2.707 → 2.664", "C4–C2 2.707 → 2.664", "C10–C2 1.486 → 1.501", "C3–C8 1.486 → 1.501", "C1–C5 1.505 → 1.492", "C1–C7 1.505 → 1.492", "C9–C4 1.486 → 1.497", "C6–C11 1.559 → 1.550"], "shortest_distances_between_a_vacancy's_neighbours_Å": ["C–C 2.71 → 2.66 (2.52 in the perfect crystal)", "C–C 2.71 → 2.66 (2.52 in the perfect crystal)", "C–C 2.75 → 2.66 (2.52 in the perfect crystal)", "C–C 2.71 → 2.72 (2.52 in the perfect crystal)", "C–C 2.71 → 2.72 (2.52 in the perfect crystal)", "C–C 2.75 → 2.72 (2.52 in the perfect crystal)"], "columns": "atom | place at x = 0, in Å from the defect's middle | move to x = 1, in Å | moments at x = 0 and 1, in μB", "nearest_atoms": ["C1 | -0.94 0.97 -0.97 | -0.04 0.01 -0.01 | 0.45 -0.52", "C2 | 0.94 0.97 0.97 | 0.01 -0.04 -0.03 | -0.45 0.39", "C3 | 0.94 -0.97 -0.97 | 0.01 0.03 0.04 | -0.45 0.39", "C4 | -0.94 -0.97 0.97 | 0.00 0.03 -0.03 | 0.45 0.39", "C5 | -1.76 0.00 -1.77 | -0.01 0.00 0.00 | 0.03 -0.03", "C6 | 1.76 0.00 1.77 | 0.01 0.01 0.00 | -0.03 0.02", "C7 | -1.76 1.77 0.00 | -0.01 0.00 0.00 | 0.03 -0.03", "C8 | 0.00 -1.79 -1.79 | 0.01 0.01 0.02 | -0.03 0.03", "C9 | 0.00 -1.79 1.79 | -0.01 0.01 -0.01 | 0.03 0.02", "C10 | 0.00 1.79 1.79 | 0.01 -0.02 -0.01 | -0.03 0.03", "C11 | 2.67 0.89 2.68 | 0.00 -0.01 0.00 | -0.03 0.02"]}, "curves_in_HSE06": {"columns": "x | Q in u½Å | the cell's energy in eV above its own minimum, of v_C(0) | of v_C(-1). Brackets mark a point that the curve leaves out, as one charge's electrons are changing their state there or before it, and a dash one that wasn't obtained.", "points": ["-4.79 | -1.80 | 2.598 | (3.050)", "-3.51 | -1.32 | 1.398 | 2.113", "-2.29 | -0.86 | 0.599 | 1.127", "-1.10 | -0.42 | 0.139 | 0.460", "0.00 | 0.00 | 0.000 | 0.104", "0.25 | 0.09 | 0.007 | 0.059", "0.50 | 0.19 | 0.029 | 0.026", "0.75 | 0.28 | 0.065 | 0.006", "1.00 | 0.38 | 0.115 | 0.000", "2.16 | 0.81 | 0.537 | 0.140", "3.40 | 1.28 | 1.334 | 0.600", "4.66 | 1.75 | 2.510 | 1.401", "5.98 | 2.25 | (2.645) | 2.601"]}, "host_crystal": {"primitive_cell_Å": ["0.0000 1.7799 -1.7799", "-1.7799 -1.7799 0.0000", "0.0000 1.7799 1.7799"], "supercell_matrix": [[-3, 0, 3], [-3, 0, -3], [-3, -6, -3]], "nearest_image_Å": 10.7, "means_over_directions_in_r²SCAN": {"optical_permittivity": 5.78, "static_permittivity": 5.78}, "masses_of_one_band_and_valley_in_HSE06": {"electron": {"density_of_states": 0.48, "harmonic_mean": 0.37}, "hole": {"density_of_states": 0.61, "harmonic_mean": 0.33}}}, "notes_on_the_results": {"notes_with_values_in_HSE06_unless_they_name_another_method": ["In the search for starts v_C(0) had another spin within 0.1 eV, so its spin is undecided.", "v_C(0) has opposed moments, and may be a broken-symmetry stand-in for its true spin state.", "This v_C(-1) lies 0.34 eV above the lowest that was found at that charge, which has a net spin of 3 μB against this one's 1. The level between the two charges' lowest states is at 2.25 eV from the valence band's edge.", "v_C(-1) has opposed moments, and may be a broken-symmetry stand-in for its true spin state.", "One carrier changes the net spin by only 1 μB, so no single capture joins the two charges' lowest states."]}, "run_times": ["HSE06 relaxation and search for lower electronic states in our DFT code, 4 runs (215 atoms): 27 to 50 s each on one H200.", "HSE06 in our DFT code: both charges' relaxations, the points of both curves, and the searches for lower electronic states (215 atoms): 248 s on one H200.", "HSE06 relaxation of the perfect supercell, and band edges in the primitive cell, in our DFT code (216 atoms): 9 s on one H200.", "HSE06 electron–phonon couplings with the band edges in our DFT code (215 atoms): 76 s on one H200.", "DD-r²SCAN in our DFT code: both charges' relaxations, the points of both curves, and the searches for lower electronic states (215 atoms): 241 s on one H200.", "DD-r²SCAN relaxation of the perfect supercell, and band edges in the primitive cell, in our DFT code (216 atoms): 15 s on one H200.", "HISS in our DFT code: both charges' relaxations, the points of both curves, and the searches for lower electronic states (215 atoms): 255 s on one H200.", "HISS relaxation of the perfect supercell, and band edges in the primitive cell, in our DFT code (216 atoms): 27 s on one H200.", "r²SCAN in our DFT code: both charges' relaxations, the points of both curves, and the searches for lower electronic states (215 atoms): 1,283 s on 32 vCPUs (AMD EPYC).", "r²SCAN relaxation of the perfect supercell, and band edges in the primitive cell, in our DFT code (216 atoms): 27 s on 32 vCPUs (Intel Xeon)."]}